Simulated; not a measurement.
{"formula": "KCaPuCl6", "space_group": "P-31c", "property": "magnetic ground state among collinear orders", "method": {"name": "r²SCAN+U (U = 1 eV on Pu)", "program": "dft", "known_error": "Our tests don't give its error for the magnetic order of a compound of Np or Pu, and it can choose the wrong order, or give one to a crystal that really has none."}, "notes": ["The moments are spins alone, and a site's is that within a sphere whose radius is about 0.4 of its atom's shortest bond.", "The values with spin–orbit coupling rest on a further run, with no atom moved and the spins started along c. All the others leave it out. A small change in an actinide's spin doesn't show that the coupling matters little.", "The moments on plutonium are the spins alone, without the orbital moment, which opposes the spin and is usually as large or larger. The real moments on plutonium, and their order, may be quite different, or they may vanish. With five 5f electrons plutonium's real moment is about 1 μB at most, and with six it is zero, so a larger spin here doesn't mean a larger real moment.", "With spin–orbit coupling a gap in r²SCAN+U is usually too narrow, so it needn't be nearer the real one than the gap without."], "caution": "Some of these results are doubtful; see the notes after them.", "structure": {"cell": {"a": 7.181, "c": 13.139}, "sites": [["K", "2b", 0, 0, 0], ["Ca", "2c", "1/3", "2/3", 0.25], ["Pu", "2d", "2/3", "1/3", 0.25], ["Cl", "12i", 0, 0.3643, 0.6356]], "relaxed_in": "r²SCAN+U (U = 1 eV on Pu)", "starting_structure": "a calculated one from the Alexandria database"}, "values": {"magnetic_order": "ferromagnetic", "kind_of_order_is_decided_in_this_method": false, "net_moment_μB_per_formula_unit": 5.0, "magnetisation_T": 0.2, "site_moments_μB": {"Pu": 4.72}, "with_spin_orbit": {"sizes_of_spin_moments_μB": {"Pu": 4.56}, "net_spin_moment_μB_per_formula_unit": 4.86}, "without_it_on_the_same_k_points": {"sizes_of_spin_moments_μB": {"Pu": 4.72}, "net_spin_moment_μB_per_formula_unit": 5.0}}, "ground_state": {"method": "r²SCAN+U", "program": "dft", "energy_above_hull_meV_per_atom": 21}, "notes_on_the_results": {"notes": ["The magnetic order is undecided, since the lowest states are too close to rank with confidence. One of them has opposed spins and no net moment, and the values are for another. The spins lie 7.2 Å or more apart and hardly couple, so they would be paramagnetic at all but the lowest temperatures.", "This is the lowest state found from nine collinear starts. With the full k-points, and relaxed only where that promised a gain, the best other state, in which the share of Pu–Pu pairs that are opposed is none at 7.17 Å and all at 7.76 Å, lies within 0.1 meV per Pu of it.", "An order of the f orbitals strains the crystal by up to 0.3% and shifts atoms by up to 0.02 Å, which is averaged out in the structure that is given.", "The electrons with a U may settle in several states, and this is the lowest that a search found in this cell. The orbitals with a U have less symmetry than the starting structure, and the atoms were free to follow. A run that starts from free atoms' orbitals, with high parallel spins, ends instead in a metal. That lies 57 meV per atom above the lowest state that a search of the orbitals finds, with both on a starting guess that a learned potential had relaxed and DFT hadn't."]}}